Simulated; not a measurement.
{"formula": "MgSc2MoO6", "space_group": "P1", "property": "electric field gradients and quadrupole couplings", "method": {"name": "r²SCAN+U (U = 2.7 eV on Mo)", "program": "dft", "known_error": "In our tests on 74 crystals, none a known magnet or with a U, 83 quadrupole couplings lay typically 10% from the measured ones, but small ones can be far off, and in four salts with nearly degenerate d orbitals Fe's Mössbauer splittings were mostly 1.6 to 3 times too large."}, "notes": ["The gradients are for atoms at rest. Vzz is the tensor's principal value of largest size. A coupling is the size of eQVzz/h, for the isotope's tabulated quadrupole moment Q (Stone, IAEA, INDC(NDS)-0833, 2021). A site's number counts its element's sites in the structure's order.", "The gradients are those of the magnetic state, whose order, uneven filling of the orbitals or slight distortion can give a site a gradient or an asymmetry that the structure's symmetry forbids. Where it makes a site's atoms differ, the largest is given. An NQR line leaves out the hyperfine field of that order, which would split it.", "The remaining notes are on the crystal's structure and ground state.", "The gap in r²SCAN+U may be too narrow, but a U on Mo or W can also open a gap in a crystal that is really a metal.", "r²SCAN+U can choose the wrong magnetic order, or give one to a crystal that really has none."], "caution": "Some of these results are doubtful; see the notes after them.", "structure": {"cell": {"a": 5.254, "b": 5.256, "c": 5.57, "alpha": 117.36, "beta": 90.37, "gamma": 119.53}, "sites": [["Mg", "1a", 0, 0, 0], ["Sc", "1a", 0.2052, 0.4234, 0.6326], ["Sc", "1a", 0.7142, 0.4241, 0.1383], ["Mo", "1a", 0.5073, 0.0109, 0.5181], ["O", "1a", 0.1089, 0.505, 0.3098], ["O", "1a", 0.3007, 0.1933, 0.8045], ["O", "1a", 0.3989, 0.1902, 0.3172], ["O", "1a", 0.6018, 0.91, 0.8107], ["O", "1a", 0.7853, 0.9049, 0.3196], ["O", "1a", 0.8987, 0.5106, 0.8154]], "relaxed_in": "r²SCAN+U (U = 2.7 eV on Mo)", "starting_structure": "a calculated one from the Alexandria database"}, "values": {"sites": {"Mg": {"Vzz_1e21_V_per_m2": 0.63, "asymmetry": 0.8, "isotope": "25Mg", "quadrupole_coupling_size_MHz": 3.03, "highest_NQR_line_MHz": 0.828}, "Sc1": {"Vzz_1e21_V_per_m2": 2.23, "asymmetry": 0.42, "Vzz_axis": "at 71° to its shortest bond (to O)", "isotope": "45Sc", "quadrupole_coupling_size_MHz": 11.9, "highest_NQR_line_MHz": 2.5}, "Sc2": {"Vzz_1e21_V_per_m2": 2.15, "asymmetry": 0.64, "Vzz_axis": "at 70° to its shortest bond (to O)", "isotope": "45Sc", "quadrupole_coupling_size_MHz": 11.5, "highest_NQR_line_MHz": 2.35}, "Mo": {"Vzz_1e21_V_per_m2": -10.6, "asymmetry": 0.45, "isotope": "95Mo", "quadrupole_coupling_size_MHz": 5.65, "highest_NQR_line_MHz": 1.64}, "O1": {"Vzz_1e21_V_per_m2": 4.05, "asymmetry": 0.39, "isotope": "17O", "quadrupole_coupling_size_MHz": 2.51, "highest_NQR_line_MHz": 0.732}, "O2": {"Vzz_1e21_V_per_m2": -3.16, "asymmetry": 0.8, "isotope": "17O", "quadrupole_coupling_size_MHz": 1.95, "highest_NQR_line_MHz": 0.534}, "O3": {"Vzz_1e21_V_per_m2": -3.99, "asymmetry": 0.52, "isotope": "17O", "quadrupole_coupling_size_MHz": 2.47, "highest_NQR_line_MHz": 0.707}, "O4": {"Vzz_1e21_V_per_m2": 3.3, "asymmetry": 0.63, "isotope": "17O", "quadrupole_coupling_size_MHz": 2.04, "highest_NQR_line_MHz": 0.575}, "O5": {"Vzz_1e21_V_per_m2": 2.65, "asymmetry": 0.7, "isotope": "17O", "quadrupole_coupling_size_MHz": 1.64, "highest_NQR_line_MHz": 0.455}, "O6": {"Vzz_1e21_V_per_m2": 3.96, "asymmetry": 0.46, "isotope": "17O", "quadrupole_coupling_size_MHz": 2.45, "highest_NQR_line_MHz": 0.708}}}, "ground_state": {"method": "r²SCAN+U", "program": "dft", "energy_above_hull_meV_per_atom": 53, "magnetic_order": "antiferromagnetic"}, "notes_on_the_results": {"notes": ["Where the asymmetry is near 1, Vzz's sign and axis say little.", "The remaining notes are on the crystal's structure and ground state.", "The electrons with a U may settle in several states, and this is the lowest that a search found in this cell."]}, "run_times": {"this_property": ["r²SCAN+U single point with electric field gradients (20 atoms, 196 k-points, spin-polarised): 75 s on 16 vCPUs (AMD EPYC)."]}}